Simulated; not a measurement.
{"formula": "Y2SiCl2", "space_group": "R-3m", "property": "effective masses", "method": {"name": "r²SCAN+rVV10 without spin–orbit coupling or phonons, as the bare bands' conductivity masses, averaged over each edge's carriers at 300 K", "program": "The DFT code and BoltzTraP2 26.3.1"}, "notes": ["A carrier's mass is the harmonic mean over directions.", "The distance to the next band is the least at one k-point, among the states within 0.1 eV of the edge.", "Spin–orbit coupling splits a degenerate valence top, and can make the holes' density-of-states mass lighter.", "Coordinates of k are in the reciprocal axes of the conventional cell."], "caution": "Some of these results are doubtful; see the notes after them.", "values": {"electron_mass_mₑ": 0.31, "electron_masses_by_direction_mₑ": {"in the ab plane": 0.21, "along c": 8.1}, "electron_density_of_states_mass_mₑ": 1.8, "effective_density_of_conduction_states_at_300_K_per_cm3": 5.8e+19, "conduction_bottom_at": "zone-boundary point k = (0, 0.5, 1)", "distance_to_the_next_conduction_band_eV": 2.22, "hole_mass_mₑ": 0.98, "hole_masses_by_direction_mₑ": {"in the ab plane": 0.67, "along c": 21}, "hole_density_of_states_mass_mₑ": 2.4, "effective_density_of_valence_states_at_300_K_per_cm3": 9.4e+19, "valence_top_at": "Γ", "distance_to_the_next_valence_band_eV": 0.0}, "structure": {"cell": {"a": 4.041, "c": 27.724}, "sites": [["Y", "6c", 0, 0, 0.3917], ["Si", "3a", 0, 0, 0], ["Cl", "6c", 0, 0, 0.2185]], "relaxed_in": "r²SCAN+rVV10", "starting_structure": "a calculated one, made by putting other elements into a structure from the Materials Project or the Crystallography Open Database and relaxing it with the learned potential PET-OMat"}, "ground_state": {"method": "r²SCAN+rVV10", "program": "dft", "energy_above_hull_meV_per_atom": 0, "magnetic_order": "none"}, "notes_on_the_results": {"notes": ["Two bands meet at the valence top, to within 5 meV.", "The gap of these bands, 0.11 eV, is well under HSE06's with spin–orbit coupling, 0.33, so a light band's mass is probably too light.", "The remaining notes are on the crystal's structure and ground state.", "In r²SCAN+rVV10, a gap as narrow as this crystal's is often half the real one, or less."], "on_the_method": {"known_error": "These bands' gap is far from HSE06's, which our tests don't cover, and a light band's mass can then be off by a factor of two or more."}}, "run_times": {"this_property": ["r²SCAN+rVV10 single point with band energies, 2 runs (5 atoms, 242 k-points): 8 s (bands at 50 k-points) and 17 s (bands at 169 k-points) on 4 vCPUs (Intel Xeon).", "r²SCAN+rVV10 single point with band energies, 4 runs (5 atoms, 242 k-points): from 6 s (bands at 250 k-points) to 10 s (bands at 320 k-points) on 16 vCPUs (Intel Xeon), summing to 31 s.", "BoltzTraP2, band interpolation and Boltzmann transport (5 atoms, 3 bands, 686 irreducible k-points): 39 s on 4 vCPUs (AMD EPYC).", "Together these used 13 vCPU-minutes."]}}